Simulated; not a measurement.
{"formula": "ScPt2Al", "space_group": "Pmmm", "property": "optical response and colour of a metal", "method": {"name": "r²SCAN", "program": "dft", "known_error": "In our tests on 21 metals, its reflectance near 633 nm missed the measured one by 4 percentage points in the median, but by 19 to 28 in copper, TiN and AuAl₂, and in an earlier test by 38 in VN."}, "notes": ["The spectrum is that of independent particles, without local fields or spin–orbit coupling. The free electrons' damping isn't calculated, but taken as 0.1 eV. The transitions between bands are smeared by 0.1 eV, and their lifetimes, which would smooth peaks and dips, are left out.", "A reflectance is a flat surface's at normal incidence, and the colour is that of its mirror reflection in daylight. They and ε are means over polarisations. The film is free-standing and has that mean ε, and the sunlight is AM1.5G. The sphere is far smaller than the wavelength, and a value for a range is a mean over photon energy.", "The lowest plasmon is taken as the first energy at which ε₁ rises through zero with an ε₂ under 2, or under 5 if that zero is sharp. The strongest peak of energy loss can lie far higher. Over 8 eV ε₁ often grazes zero, so the plasmon can be many eV wide, and another zero could have counted. Its energy hasn't been tested against measurement."], "structure": {"cell": {"a": 2.908, "b": 3.116, "c": 6.989}, "sites": [["Sc", "1a", 0, 0, 0], ["Pt", "2t", 0.5, 0.5, 0.2795], ["Al", "1c", 0, 0, 0.5]], "relaxed_in": "r²SCAN", "starting_structure": "a calculated one from the Alexandria database"}, "values": {"unscreened_plasma_energy_of_free_electrons_eV": 5.85, "least_unscreened_plasma_energy_over_polarisations_eV": 4.18, "polarisation_of_plasmon_and_onset": "along b", "lowest_plasmon_eV": 17.11, "interband_onset_eV": null, "reflectance_percent": {"450 nm": 39, "550 nm": 55, "633 nm": 60, "650 nm": 61}, "permittivity_at_633_nm": {"ε1": -4.8, "ε2": 16}, "interband_ε2": {"0.5 eV": 25, "0.75 eV": 26, "1 eV": 23, "1.25 eV": 18, "1.5 eV": 15, "2 eV": 15, "3 eV": 10, "5 eV": 11}, "plasmonic_quality_−ε1/ε2_at_633_nm": 0.3, "colour_CIELAB": {"L*": 79, "a*": 0, "b*": 16, "C*": 16}, "sunlight_absorbed_by_an_opaque_piece_percent": 40, "daylight_through_a_10_nm_film_percent": 34, "width_of_hyperbolic_range_eV": 0.0, "absorption_of_a_small_sphere_in_water_um2_per_um3": {"400 to 700 nm": 21, "700 to 1350 nm": 5.5}, "mean_interband_ε2_from_800_to_2500_nm": 21}, "ground_state": {"method": "r²SCAN", "program": "dft", "energy_above_hull_meV_per_atom": 77, "magnetic_order": "none"}, "notes_on_the_results": {"notes": ["The free electrons' plasma energy is 5.85 eV (4.2 along a, 7.5 along b and 5.5 along c). The plasmon is given for light polarised along b, where the crystal conducts best. That polarisation's ε₁ first rises through zero at 2.70 eV, but with an ε₂ of 7.4 that is too damped to count as a plasmon. The lowest zero that is sharp, or has little loss, is the plasmon at 17.11 eV.", "Up to 8 eV, the mean ε₂ of the transitions between bands has a local peak of 11 at 5.6 eV. For light polarised along b, the ε₂ of the transitions between bands is already over 1 at 0.3 eV, the lowest energy that is looked at, so no onset is given. A clear window, in which it stays under 1 just above the plasmon, is looked for only where the plasmon lies under 5 eV.", "At 633 nm, by axis, ε is 2.3 + 16i along a, −11 + 9.0i along b and −5.6 + 23i along c. Depending on the polarisation, it reflects 48% along a, 71% along b and 61% along c, a contrast of 23 points.", "The absorption of a small sphere of it in water has no strong, clear peak between 0.5 and 5 eV. The sphere's plasmon needs ε₁ near −3.5 and a small ε₂.", "From 4.05 eV to 5.54 eV, ε₁ is negative for one polarisation and positive for another, and that is the widest of several such stretches. But to count as hyperbolic it has to be larger in size than ε₂ in both, and no such range is 0.05 eV wide. Within that stretch it comes nearest at 5.12 eV, where ε is −2.0 + 8.6i along a, 0.91 + 10i along b and 4.3 + 14i along c.", "The remaining notes are on the crystal's structure and ground state.", "Another structure of this formula, one from OQMD in space group P6_3/mmc, lies 62 meV per atom below the crystal."]}, "run_times": {"this_property": ["r²SCAN single point with independent-particle optics (4 atoms, 960 k-points, 480-point k-mesh for the optics, 62 bands, k·p interpolation between the k-points): 59 s on 4 vCPUs (Intel Xeon)."]}}